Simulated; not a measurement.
{"formula": "Ba2Ag2TeSF2", "space_group": "P4mm", "property": "electric field gradients and quadrupole couplings", "method": {"name": "r²SCAN", "program": "dft", "known_error": "In our tests on 74 crystals, 83 quadrupole couplings of various elements lay typically 10% from the measured ones, and within 25% four times in five, though small ones can be far off."}, "notes": ["The gradients are for atoms at rest. Vzz is the tensor's principal value of largest size. A coupling is the size of eQVzz/h, for the isotope's tabulated quadrupole moment Q (Stone, IAEA, INDC(NDS)-0833, 2021). A site's number counts its element's sites in the structure's order.", "Spin–orbit coupling is left out, which can move the gradients at and beside Te. In our tests it moved some heavy elements' by next to nothing, and Bi's in Bi₂Se₃ by over half.", "The remaining notes are on the crystal's structure and ground state.", "r²SCAN puts Cu's and Ag's filled d levels too high, so such a compound's gap is typically 0.6 to 1.1 eV too narrow, and can close.", "With spin–orbit coupling a gap in r²SCAN is usually too narrow, so it needn't be nearer the real one than the gap without."], "structure": {"cell": {"a": 4.389, "c": 9.609}, "sites": [["Ag", "2c", 0.5, 0, 0], ["Ba", "1a", 0, 0, 0.3124], ["Ba", "1b", 0.5, 0.5, 0.6223], ["Te", "1a", 0, 0, 0.8064], ["S", "1b", 0.5, 0.5, 0.1673], ["F", "2c", 0.5, 0, 0.4706]], "relaxed_in": "r²SCAN", "starting_structure": "a calculated one from the Open Quantum Materials Database"}, "values": {"sites": {"Ag": {"Vzz_1e21_V_per_m2": 1.19, "asymmetry": 0.34}, "Ba1": {"Vzz_1e21_V_per_m2": 4.1, "asymmetry": 0.0, "isotope": "137Ba", "quadrupole_coupling_size_MHz": 23.4, "highest_NQR_line_MHz": 11.7}, "Ba2": {"Vzz_1e21_V_per_m2": 3.11, "asymmetry": 0.0, "isotope": "137Ba", "quadrupole_coupling_size_MHz": 17.7, "highest_NQR_line_MHz": 8.87}, "Te": {"Vzz_1e21_V_per_m2": 15.3, "asymmetry": 0.0}, "S": {"Vzz_1e21_V_per_m2": 0.23, "asymmetry": 0.0, "Vzz_axis": "along c", "isotope": "33S", "quadrupole_coupling_size_MHz": 0.389, "highest_NQR_line_MHz": 0.195}, "F": {"Vzz_1e21_V_per_m2": -0.37, "asymmetry": 0.28}}}, "ground_state": {"method": "r²SCAN", "program": "dft", "energy_above_hull_meV_per_atom": 12, "magnetic_order": "none"}, "notes_on_the_results": {"notes": ["By Löwdin's projections, S's p orbital along the axis of Vzz holds 1.65 electrons, and the two across it 1.64 each on average. These counts move charge from anions to cations, so they compare only between sites with like neighbours, and to about 0.03 electron. In our tests an imbalance of under 0.2 electron followed the gradient poorly."]}, "run_times": {"this_property": ["r²SCAN single point with electric field gradients (8 atoms, 196 k-points): 9 s on 4 vCPUs (AMD EPYC).", "r²SCAN single point (8 atoms, 196 k-points): 11 s on 4 vCPUs (AMD EPYC).", "Together these used 80 vCPU-seconds."]}}